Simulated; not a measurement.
{"formula": "CrNiRuAl", "space_group": "F-43m", "property": "magnetocrystalline anisotropy and orbital moments", "method": {"name": "r²SCAN with spin–orbit coupling, by second variation with a local stand-in for r²SCAN's exchange–correlation kernel in the spins' response", "program": "dft", "known_error": "We haven't tested its orbital moments against measurements."}, "notes": ["Orbital moments are means over a site's atoms, within atomic spheres, in second variation, and positive where parallel to the atom's spin.", "The finest k-mesh has 729 points, with 41 empty bands and a smearing of 0.1 eV.", "The remaining notes are on the crystal's structure and ground state.", "r²SCAN puts the magnetic metals Cr, Fe and Co too low in energy beside many of their compounds, so one that has been made can seem unstable, most of all where that element is among its competing phases.", "r²SCAN can give a metal moments that are too large, or that the real one lacks, and can choose the wrong order."], "structure": {"cell": {"a": 5.863}, "sites": [["Cr", "4a", 0, 0, 0], ["Ni", "4c", 0.25, 0.25, 0.25], ["Ru", "4d", 0.75, 0.75, 0.75], ["Al", "4b", 0.5, 0.5, 0.5]], "relaxed_in": "r²SCAN", "starting_structure": "a calculated one from the Open Quantum Materials Database"}, "values": {"anisotropy_constant_MJ_per_m3": null, "spin_magnetisation_T": 0.69, "orbital_moments_μB": {"spins along a": {"Cr": -0.012, "Ni": 0.028, "Ru": 0.022}}}, "ground_state": {"method": "r²SCAN", "program": "dft", "energy_above_hull_meV_per_atom": 51, "magnetic_order": "ferromagnetic"}, "notes_on_the_results": {"notes": ["Spin–orbit coupling is added to the collinear state by second variation. In r²SCAN the spin moments within atomic spheres are Cr 2.38, Ni 0.70, Ru −0.06, Al −0.04 μB.", "The crystal and its order are cubic, so to second order in the coupling no direction is favoured. The fourth-order constant that is left isn't calculated. In a metal it is usually some hundredths of a MJ/m³, but can be much more where an atom has a large orbital moment."]}, "run_times": {"this_property": ["r²SCAN single point with force-theorem magnetic anisotropy (4 atoms, 9×9×9 k-mesh, spin-polarised): 20 s on 4 vCPUs (Intel Xeon)."]}}